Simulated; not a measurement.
{"formula": "C18H12N2NiS2", "space_group": "P2_1/c", "property": "electric field gradients and quadrupole couplings", "method": {"name": "r²SCAN+rVV10", "program": "our DFT code", "known_error": "In our tests on 74 crystals, none a known magnet or with a U, 83 quadrupole couplings lay typically 10% from the measured ones, but small ones can be far off, and in four salts with nearly degenerate d orbitals Fe's Mössbauer splittings were mostly 1.6 to 3 times too large."}, "notes": ["The gradients are for atoms at rest. Vzz is the tensor's principal value of largest size. A coupling is the size of eQVzz/h, for the isotope's tabulated quadrupole moment Q (Stone, IAEA, INDC(NDS)-0833, 2021). A site's number counts its element's sites in the structure's order.", "The gradient at Ni is less sure than the known error says. In our repeats of gradients over 0.3 × 10²¹ V/m² that passed our other checks, our DFT code's and VASP's sizes differed by over a quarter at 17 of 48 sites of Ni and 12 of 44 of Ir, against 4% of all others.", "The gradients are those of the magnetic state, whose order, uneven filling of the orbitals or slight distortion can give a site a gradient or an asymmetry that the structure's symmetry forbids. Where it makes a site's atoms differ, the largest is given. An NQR line leaves out the hyperfine field of that order, which would split it.", "Our tests had no ²H, and no ¹⁴N in a molecule. Where water or a CH₃, NH₃ or NH₄ group turns, a measured coupling is an average, and can be far smaller.", "The remaining notes are on the crystal's structure and ground state.", "Without a U, the gap in r²SCAN+rVV10 of a compound with moments on an open d shell can be several times too narrow.", "r²SCAN+rVV10 can choose the wrong magnetic order, or give one to a crystal that really has none."], "caution": "Some of these results are doubtful; see the notes after them.", "values": {"sites": {"N": {"Vzz_1e21_V_per_m2": -6.34, "asymmetry": 0.09, "Vzz_axis": "at 56° to its shortest bond (to C)", "isotope": "14N", "quadrupole_coupling_size_MHz": 3.13, "highest_NQR_line_MHz": 2.42}, "H1": {"Vzz_1e21_V_per_m2": 2.73, "asymmetry": 0.07, "isotope": "2H", "quadrupole_coupling_size_MHz": 0.189, "highest_NQR_line_MHz": 0.145}, "H2": {"Vzz_1e21_V_per_m2": 2.92, "asymmetry": 0.06, "isotope": "2H", "quadrupole_coupling_size_MHz": 0.202, "highest_NQR_line_MHz": 0.154}, "H3": {"Vzz_1e21_V_per_m2": 2.76, "asymmetry": 0.07, "isotope": "2H", "quadrupole_coupling_size_MHz": 0.191, "highest_NQR_line_MHz": 0.146}, "H4": {"Vzz_1e21_V_per_m2": 2.9, "asymmetry": 0.07, "isotope": "2H", "quadrupole_coupling_size_MHz": 0.201, "highest_NQR_line_MHz": 0.154}, "H5": {"Vzz_1e21_V_per_m2": 2.89, "asymmetry": 0.06, "isotope": "2H", "quadrupole_coupling_size_MHz": 0.2, "highest_NQR_line_MHz": 0.153}, "H6": {"Vzz_1e21_V_per_m2": 2.9, "asymmetry": 0.06, "isotope": "2H", "quadrupole_coupling_size_MHz": 0.2, "highest_NQR_line_MHz": 0.153}, "Ni": {"Vzz_1e21_V_per_m2": 5.84, "asymmetry": 0.2, "isotope": "61Ni", "quadrupole_coupling_size_MHz": 22.9, "highest_NQR_line_MHz": 11.5}, "C1": {"Vzz_1e21_V_per_m2": 3.92, "asymmetry": 0.14}, "C2": {"Vzz_1e21_V_per_m2": 2.97, "asymmetry": 0.71}, "C3": {"Vzz_1e21_V_per_m2": 2.58, "asymmetry": 0.27}, "C4": {"Vzz_1e21_V_per_m2": 2.75, "asymmetry": 0.2}, "C5": {"Vzz_1e21_V_per_m2": -2.12, "asymmetry": 0.81}, "C6": {"Vzz_1e21_V_per_m2": 2.28, "asymmetry": 0.37}, "C7": {"Vzz_1e21_V_per_m2": -2.3, "asymmetry": 0.81}, "C8": {"Vzz_1e21_V_per_m2": 2.44, "asymmetry": 0.09}, "C9": {"Vzz_1e21_V_per_m2": 2.91, "asymmetry": 0.23}, "S": {"Vzz_1e21_V_per_m2": 17.8, "asymmetry": 0.49, "isotope": "33S", "quadrupole_coupling_size_MHz": 29.8, "highest_NQR_line_MHz": 15.5}}}, "structure": {"cell": {"a": 3.617, "b": 14.751, "c": 12.673, "beta": 91.78}, "sites": [["N", "4e", 0.0721, 0.1143, 0.0892], ["H", "4e", 0.0266, 0.1875, 0.7897], ["H", "4e", 0.21, 0.6693, 0.8962], ["H", "4e", 0.1911, 0.6977, 0.5176], ["H", "4e", 0.3321, 0.2131, 0.4254], ["H", "4e", 0.3007, 0.0522, 0.6643], ["H", "4e", 0.3658, 0.5664, 0.029], ["Ni", "2a", 0, 0, 0], ["C", "4e", 0.0433, 0.2425, 0.7332], ["C", "4e", 0.0737, 0.6936, 0.4379], ["C", "4e", 0.0865, 0.7323, 0.869], ["C", "4e", 0.2066, 0.1745, 0.2645], ["C", "4e", 0.2271, 0.1042, 0.1879], ["C", "4e", 0.3522, 0.1594, 0.3675], ["C", "4e", 0.4149, 0.0216, 0.2134], ["C", "4e", 0.4468, 0.51, 0.1842], ["C", "4e", 0.482, 0.5781, 0.1077], ["S", "4e", 0.4815, 0.5579, 0.6141]], "relaxed_in": "r²SCAN+rVV10", "starting_structure": "a measured one from the Crystallography Open Database"}, "ground_state": {"method": "r²SCAN+rVV10", "program": "our DFT code", "energy_above_hull_meV_per_atom": 180, "magnetic_order": "ferromagnetic", "kind_of_order_is_decided_in_this_method": false}, "notes_on_the_results": {"notes": ["Among the atoms of N, Vzz lies along 2 different directions.", "By Löwdin's projections, N's p orbital along the axis of Vzz holds 1.54 electrons, and the two across it 1.20 each on average. These counts move charge from anions to cations, so they compare only between sites with like neighbours, and to about 0.03 electron. In our tests such counts followed large changes of a gradient, but not always those of about 10%.", "Where the asymmetry is near 1, Vzz's sign and axis say little.", "The remaining notes are on the crystal's structure and ground state.", "Its volume ends 5% smaller than in the measured structure from which it began. The calculation leaves out thermal and zero-point expansion.", "The magnetic order is undecided, since the lowest states are too close to rank with confidence.", "The gap depends on the order: in r²SCAN+rVV10 and on the same k-points, another state, with opposed spins and no net moment, has a gap that is 0.08 eV wider."]}, "run_times": {"this_property": ["Our DFT code, r²SCAN+rVV10 single point with electric field gradients (70 atoms, 64 k-points, spin-polarised): 91 s on 16 vCPUs (AMD EPYC).", "Our DFT code, r²SCAN+rVV10 single point (70 atoms, 64 k-points, spin-polarised): 2.1 min on 16 vCPUs (AMD EPYC).", "Together these used 58 vCPU-minutes."]}}